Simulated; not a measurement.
{"formula": "TlAg2RuF8", "space_group": "P2/m", "property": "band gap", "method": {"name": "HSE06, without phonons or spin–orbit coupling", "program": "dft", "known_error": "In our one test on a magnet of a 4d or 5d metal HSE06's gap was about 2 eV wider than the measured one, and in 44 magnetic insulators of 3d metals it missed by 0.7 eV on average."}, "notes": ["Whether the gap is direct is judged in the zone of the magnetic cell, which is twice as large as the crystal's primitive cell and folds its bands.", "Spin–orbit coupling, which is left out, may narrow or close this gap.", "In our tests on 202 insulators with thallium, it took 0.15 eV off the gap in the median, and up to 1.0.", "HSE06 with spin–orbit coupling isn't set up here for magnets.", "The remaining notes are on the crystal's structure and ground state.", "Without a U, r²SCAN can turn an insulating oxide or halide with moments into a metal.", "The magnetic orders were compared without spin–orbit coupling, which is strong on Ru, and can change which is lowest.", "r²SCAN can give a metal moments that are too large, or that the real one lacks, and can choose the wrong order."], "caution": "The crystal's structure or ground state is in some doubt; see the notes after the results.", "values": {"band_gap_eV": 0.26, "gap_type": "indirect", "least_direct_gap_eV": 0.33, "band_gap_with_spin_orbit_eV": null}, "structure": {"cell": {"a": 4.59, "b": 7.773, "c": 5.291, "beta": 101.42}, "sites": [["Tl", "1a", 0, 0, 0], ["Ag", "2l", 0.5, 0.2353, 0.5], ["Ru", "1b", 0, 0.5, 0], ["F", "2m", 0.5718, 0, 0.2691], ["F", "2n", 0.3681, 0.5, 0.2386], ["F", "4o", 0.1207, 0.3256, 0.7939]], "relaxed_in": "r²SCAN", "starting_structure": "a calculated one from the Alexandria database"}, "ground_state": {"method": "r²SCAN", "program": "dft", "energy_above_hull_meV_per_atom": 77, "band_gap_eV": 0.0, "band_gap_with_spin_orbit_eV": 0.0, "magnetic_order": "antiferromagnetic", "kind_of_order_is_decided_in_this_method": false}, "notes_on_the_results": {"notes": ["The remaining notes are on the crystal's structure and ground state.", "The crystal's relaxation moved far from the starting structure.", "The magnetic order is undecided, since the lowest states are too close to rank with confidence."]}, "run_times": {"this_property": ["HSE06 single point with band energies, 2 runs (24 atoms, 45 k-points, spin-polarised): 2.5 min (bands at 6 k-points) and 2.8 min (bands at 5 k-points) on 16 vCPUs (Intel Xeon).", "HSE06 single point with band energies (24 atoms, 45 k-points, bands at 6 k-points, spin-polarised): 2.1 min on 32 vCPUs (Intel Xeon).", "PBEsol+U single point, 6 runs (24 atoms, 12 k-points, spin-polarised): 29 to 57 s each on 4 vCPUs (Intel Xeon), summing to 4.1 min.", "PBEsol+U search for the lowest filling of the orbitals (24 atoms, 12 k-points, spin-polarised, light settings): 5.8 min on 4 vCPUs (Intel Xeon).", "Together these used 3.2 vCPU-hours."]}}